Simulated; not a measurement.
{"formula": "Mg2IrAg2", "space_group": "I4/mmm", "property": "Mössbauer parameters", "of": {"nucleus": "193Ir"}, "method": {"name": "r²SCAN", "program": "dft", "known_error": "These runs use's own PAW data, which differ from the ground state's."}, "notes": ["Spin–orbit coupling is left out, which can move the gradients at and beside Ir. In our tests it moved some heavy elements' by next to nothing, and Bi's in Bi₂Se₃ by over half."], "structure": {"cell": {"a": 3.17, "c": 16.371}, "sites": [["Mg", "4e", 0, 0, 0.4112], ["Ir", "2a", 0, 0, 0], ["Ag", "4e", 0, 0, 0.1954]], "relaxed_in": "r²SCAN", "starting_structure": "a guess, made by putting other elements into another crystal's structure, and relaxing or resizing it with learned potentials"}, "values": {"sites": {"Ir": {"isomer_shift_mm_per_s": -0.33, "quadrupole_splitting_mm_per_s": 1.65, "Vzz_1e21_V_per_m2": 10.7, "asymmetry": 0, "Vzz_axis": "along c"}}}, "ground_state": {"method": "r²SCAN", "program": "dft", "energy_above_hull_meV_per_atom": 4, "magnetic_order": "none"}, "notes_on_the_results": {"notes": ["The parameters are for atoms at rest. Velocities are for the γ ray of 73 keV. The splitting has the sign of eQVzz, for the ground level's tabulated quadrupole moment Q of +751 mb (Stone, IAEA, INDC(NDS)-0833, 2021).", "By Löwdin's projections in the DFT code, Ir's d orbitals hold 8.68 electrons, and dxy + dx²−y² − (dxz + dyz)/2 − dz² is −0.09, with z along the axis of Vzz. These counts move charge from anions to cations, so they compare only between sites with like neighbours, and to about 0.03 electron. A positive imbalance makes Vzz more positive, but uneven p orbitals, which aren't counted, often outweigh it.", "The isomer shift is against Ir metal, from the density at the nucleus by a straight line that is fitted to the measured shifts of 7 sites. So few sites make the known error itself unsure, and five of them are complex ions, which we calculated in salts of our own choice."]}, "run_times": {"this_property": ["r²SCAN single point with electric field gradients (5 atoms, 5,400 k-points): 37 s on 4 vCPUs (Intel Xeon).", "r²SCAN single point with electric field gradients on a coarser k-mesh as a check (5 atoms, 2,304 k-points): 20 s on 4 vCPUs (Intel Xeon).", "r²SCAN single point (5 atoms, 1,024 k-points): 12 s on 4 vCPUs (AMD EPYC).", "Together these used 4.6 vCPU-minutes."]}}